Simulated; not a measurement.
{"material": "amorphous Hf₀.₆Al₀.₄O₁.₈ on monolayer MoTe₂", "family": "amorphous insulators on monolayer channels", "design": {"channel": "MoTe2", "host": "Hf", "guest": "Al", "share": 0.4, "nitrogen": 0}, "what": "one periodic stack of amorphous Hf₀.₆Al₀.₄O₁.₈ and monolayer MoTe₂, with two interfaces", "formula": "Al20Hf30Mo12H8O94Te24", "method": "A stack is periodic, with one perfect trigonal prismatic sheet of 12 formula units between the two faces of a film of the insulator. The film was melted and quenched alone by the learned potential PET-MAD, with every mass set to 25 u, and four hydrogens on each face, which extra anions balance (two H₂O in an oxide). Restraints kept it within 21 Å, the anions apart, and each hydrogen on an anion near its face. That potential, with D3's dispersion, laid the sheet on the film and set the stack's height. Then r²SCAN+rVV10 relaxed its atoms for up to about eight steps at Γ, and r²SCAN at one other k-point lined up the sheet and the film's middle by the potentials at their atoms. The insulator's edges are medians over 6 cells of the glass alone, which PET-MAD quenched and r²SCAN relaxed. They are from PBE0 with 1/ε∞ of exact exchange, in one snapshot of PET-MAD's zero-point and 300 K vibrations. The sheet is cut from the 2H crystal, as r²SCAN+rVV10 relaxes that. Its edges are the free sheet's in HSE06, each moved as spin–orbit coupling moves r²SCAN's. The code is our DFT code, but for the crystal, the spin–orbit shifts and the glass's ε∞, which are VASP's.", "check_against_measurements": {"summary": "This method failed its check, against 20 barriers for holes by photoemission on MoS₂ and WS₂ of one or more layers. A change of insulator was 1.31 eV off (root mean square), where 0.5 was allowed and predicting no change gives 1.28. The values were 1.0 eV off, and the worst, one each of TiO₂ and ZnO, 2.5 eV. Three changes of channel on silica were 0.95 eV off, against 0.57. Six conduction edges by internal photoemission were from 0.4 eV too low to 1.4 eV too high. These figures are from before hydrogen was tethered to the anions in the melt. The channel's gap, which the barrier for electrons subtracts, is unchecked, as are the density, the permittivity and the bonds.", "properties": {}}, "caveats": ["The barriers rest on the dipoles of the film's faces, which the potential and the assumed amount of hydrogen set, and the standard errors leave that out. The potential feels no long-range field, and nothing keeps a film unpolarised. So a stack's barriers are for the film's middle, between faces whose own can differ by 2 eV. An insulator that is grown on a sheet may meet it quite differently, and its screening of the sheet's gap isn't included.", "A stack has a gap if r²SCAN gives it over 0.3 eV at its one k-point. The others are averaged in, and the mean is unsound if they are the majority.", "By our own rule, a cell is partly crystallised if its cations' strongest Bragg peak is over half a perfect crystal's. Glassy ones have 0.15 to 0.4 of it, and some lie between.", "The hybrid's gaps of these glasses can miss those of real films by about 2 eV either way. Silica's is 9.9 eV against a measured 8.9 (Afanas'ev and Stesmans, 2000).", "The quick quench leaves defects in some films, such as molecules of water, or silicon with under four anions."], "this_stack": {"electron_barrier_ev": 2.442, "hole_barrier_ev": 2.766, "r2scan_gap_at_one_k_point_ev": 1.525}, "mean_of_all_stacks": {"electron_barrier_ev": 1.986, "hole_barrier_ev": 3.224, "percent_with_a_gap": 100.0}, "partly_crystallised": false, "strongest_bragg_peak_of_the_cations": 0.276, "closest_pair_across_without_hydrogen": {"atoms": "Te–O", "angstrom": 3.24}, "hydrogens_on_no_anion": 0, "oxygens_with_two_or_more_hydrogens": 0, "quench_ps": 13.8, "structure_from_learned_potential": {"lattice_angstrom": [[12.271, 0.0, 0.0], [-6.135, 10.627, 0.0], [0.0, 0.0, 25.744]], "sites_fractional": [["Mo", 0.1704, 0.6672, 0.055], ["Te", 0.8361, 0.3338, 0.9857], ["Te", 0.8369, 0.3334, 0.1251], ["Mo", 0.3363, 0.0002, 0.0552], ["Te", 0.0028, 0.6663, 0.9855], ["Te", 0.0043, 0.6682, 0.1249], ["Mo", 0.1699, 0.1675, 0.055], ["Te", 0.8362, 0.8333, 0.9846], ["Te", 0.8362, 0.8337, 0.1243], ["Mo", 0.3348, 0.5003, 0.0549], ["Te", 0.0033, 0.1673, 0.9851], ["Te", 0.0028, 0.1669, 0.1244], ["Mo", 0.5021, 0.8349, 0.0553], ["Te", 0.1692, 0.5005, 0.9847], ["Te", 0.1696, 0.5009, 0.125], ["Mo", 0.5032, 0.3337, 0.0557], ["Te", 0.17, 0.0004, 0.9852], ["Te", 0.1695, 0.0006, 0.1246], ["Mo", 0.6705, 0.6668, 0.0547], ["Te", 0.3373, 0.3339, 0.9853], ["Te", 0.3359, 0.3344, 0.1247], ["Mo", 0.836, 0.0002, 0.0547], ["Te", 0.502, 0.6681, 0.9863], ["Te", 0.5041, 0.6673, 0.1236], ["Mo", 0.6695, 0.1671, 0.0554], ["Te", 0.3362, 0.834, 0.9852], ["Te", 0.3357, 0.8335, 0.1253], ["Mo", 0.8372, 0.5005, 0.0559], ["Te", 0.5029, 0.1669, 0.9855], ["Te", 0.5026, 0.1667, 0.1251], ["Mo", 0.0032, 0.8339, 0.0549], ["Te", 0.6707, 0.4985, 0.9862], ["Te", 0.67, 0.501, 0.1251], ["Mo", 0.0038, 0.3345, 0.055], ["Te", 0.669, 0.0007, 0.9853], ["Te", 0.6699, 0.0003, 0.1249], ["O", 0.7696, 0.8869, 0.3656], ["O", 0.1377, 0.5251, 0.5137], ["Al", 0.1483, 0.9699, 0.4349], ["O", 0.8797, 0.7696, 0.8391], ["Hf", 0.5753, 0.0867, 0.7266], ["O", 0.2731, 0.4436, 0.6683], ["O", 0.5284, 0.1953, 0.5907], ["O", 0.7073, 0.1026, 0.3376], ["O", 0.9361, 0.1492, 0.3818], ["O", 0.0053, 0.4081, 0.3744], ["O", 0.3435, 0.3909, 0.8456], ["Al", 0.5842, 0.7383, 0.5542], ["O", 0.1437, 0.1299, 0.831], ["O", 0.0787, 0.0298, 0.4798], ["O", 0.1975, 0.303, 0.4754], ["Hf", 0.5239, 0.7992, 0.7385], ["Hf", 0.126, 0.5866, 0.6903], ["O", 0.6968, 0.7616, 0.6003], ["Hf", 0.9645, 0.6627, 0.7917], ["O", 0.9404, 0.3397, 0.562], ["Hf", 0.2396, 0.1248, 0.6905], ["O", 0.305, 0.0893, 0.4482], ["O", 0.4389, 0.3925, 0.4274], ["O", 0.2699, 0.6436, 0.3466], ["Al", 0.0243, 0.0987, 0.7878], ["O", 0.9426, 0.5392, 0.4634], ["O", 0.0616, 0.6027, 0.8315], ["Al", 0.1131, 0.5649, 0.3685], ["O", 0.5154, 0.1823, 0.3854], ["Al", 0.6041, 0.2124, 0.5288], ["Al", 0.4344, 0.0654, 0.4317], ["O", 0.527, 0.4934, 0.7788], ["O", 0.0508, 0.9574, 0.383], ["O", 0.5125, 0.0575, 0.4926], ["O", 0.7324, 0.3739, 0.5255], ["Al", 0.0762, 0.816, 0.6307], ["Hf", 0.8591, 0.5536, 0.4001], ["Hf", 0.4348, 0.6821, 0.3059], ["O", 0.4207, 0.7749, 0.6771], ["Hf", 0.269, 0.8871, 0.7335], ["O", 0.0714, 0.1032, 0.7218], ["O", 0.7783, 0.4907, 0.792], ["O", 0.8652, 0.9816, 0.7897], ["O", 0.3303, 0.6073, 0.862], ["O", 0.5853, 0.2612, 0.7166], ["Hf", 0.3168, 0.3518, 0.6064], ["O", 0.9097, 0.1199, 0.587], ["O", 0.2007, 0.6144, 0.6159], ["Hf", 0.0619, 0.1554, 0.5353], ["Al", 0.7869, 0.8161, 0.7952], ["O", 0.1641, 0.7726, 0.6714], ["O", 0.6222, 0.7623, 0.8054], ["Hf", 0.7842, 0.3871, 0.7265], ["Hf", 0.3476, 0.756, 0.4162], ["O", 0.9884, 0.2199, 0.7743], ["O", 0.5798, 0.6832, 0.7015], ["O", 0.599, 0.5931, 0.8862], ["Hf", 0.0975, 0.302, 0.7042], ["O", 0.1611, 0.6581, 0.4255], ["Al", 0.6667, 0.9507, 0.3693], ["O", 0.0347, 0.3972, 0.654], ["Hf", 0.9659, 0.033, 0.6466], ["Hf", 0.8289, 0.2242, 0.6202], ["O", 0.7904, 0.7032, 0.7526], ["Al", 0.8881, 0.4071, 0.5117], ["O", 0.1142, 0.9653, 0.6557], ["O", 0.6949, 0.0234, 0.4303], ["O", 0.994, 0.9779, 0.5737], ["O", 0.9093, 0.7055, 0.6348], ["O", 0.605, 0.8871, 0.523], ["Hf", 0.5749, 0.3465, 0.6475], ["O", 0.6048, 0.6305, 0.5137], ["O", 0.1915, 0.3879, 0.5637], ["O", 0.0838, 0.8186, 0.4639], ["O", 0.0053, 0.6127, 0.3427], ["O", 0.7028, 0.151, 0.5575], ["O", 0.6109, 0.7296, 0.285], ["Hf", 0.4259, 0.5019, 0.713], ["O", 0.4919, 0.4624, 0.6479], ["Al", 0.4466, 0.5373, 0.4136], ["O", 0.3777, 0.2372, 0.6443], ["O", 0.5282, 0.2853, 0.4847], ["O", 0.7096, 0.5344, 0.4494], ["Al", 0.8619, 0.5944, 0.5833], ["O", 0.2398, 0.1902, 0.5532], ["Hf", 0.1137, 0.6797, 0.5019], ["Hf", 0.9782, 0.8517, 0.5204], ["Hf", 0.207, 0.5847, 0.8069], ["O", 0.6932, 0.4965, 0.6985], ["O", 0.6944, 0.496, 0.5968], ["Hf", 0.7541, 0.0712, 0.5008], ["O", 0.8363, 0.668, 0.5282], ["Hf", 0.3354, 0.255, 0.4865], ["O", 0.6067, 0.6689, 0.4159], ["Al", 0.0958, 0.4629, 0.5829], ["O", 0.8421, 0.8847, 0.6824], ["O", 0.3979, 0.0221, 0.6793], ["O", 0.779, 0.3504, 0.6505], ["Al", 0.6828, 0.5422, 0.7627], ["Hf", 0.7413, 0.7089, 0.663], ["O", 0.2913, 0.0754, 0.7561], ["O", 0.4426, 0.9246, 0.763], ["Hf", 0.3162, 0.2235, 0.8064], ["O", 0.2343, 0.7054, 0.7513], ["Al", 0.7182, 0.6877, 0.4646], ["O", 0.4482, 0.5527, 0.3457], ["O", 0.2967, 0.3036, 0.738], ["O", 0.7595, 0.3721, 0.39], ["O", 0.6701, 0.9814, 0.7397], ["O", 0.3499, 0.6539, 0.238], ["O", 0.5086, 0.824, 0.3623], ["Al", 0.8291, 0.1091, 0.7495], ["Al", 0.2317, 0.4586, 0.4959], ["O", 0.6333, 0.0881, 0.6541], ["O", 0.8437, 0.8398, 0.4655], ["O", 0.7631, 0.2188, 0.7519], ["O", 0.3246, 0.7867, 0.4948], ["O", 0.657, 0.5034, 0.349], ["O", 0.4198, 0.9022, 0.5883], ["Hf", 0.6755, 0.6792, 0.3441], ["O", 0.3443, 0.5678, 0.4502], ["O", 0.9736, 0.5555, 0.5606], ["O", 0.4304, 0.6746, 0.5735], ["Hf", 0.4765, 0.5906, 0.8351], ["O", 0.3622, 0.9173, 0.4042], ["Al", 0.465, 0.9032, 0.5233], ["Hf", 0.8551, 0.2497, 0.3916], ["O", 0.8594, 0.7162, 0.3682], ["Hf", 0.6258, 0.4702, 0.5236], ["O", 0.4493, 0.2153, 0.8459], ["Al", 0.365, 0.7372, 0.6139], ["O", 0.4404, 0.3959, 0.5428], ["O", 0.102, 0.8238, 0.7704], ["O", 0.0968, 0.8054, 0.5624], ["O", 0.1429, 0.2116, 0.6406], ["O", 0.1352, 0.4628, 0.7476], ["O", 0.9629, 0.5549, 0.7251], ["Hf", 0.5829, 0.3587, 0.4011], ["O", 0.8396, 0.2638, 0.4684], ["Hf", 0.9242, 0.9975, 0.413], ["O", 0.8994, 0.1531, 0.683], ["O", 0.3907, 0.6132, 0.7658], ["O", 0.917, 0.0879, 0.484], ["Al", 0.4882, 0.0481, 0.6221], ["H", 0.9329, 0.8028, 0.3722], ["H", 0.6351, 0.1143, 0.3348], ["H", 0.0363, 0.6974, 0.3306], ["H", 0.3926, 0.6557, 0.2064], ["H", 0.5191, 0.2799, 0.8644], ["H", 0.2788, 0.3741, 0.8707], ["H", 0.6861, 0.6519, 0.8898], ["H", 0.9265, 0.821, 0.8682]]}, "structure_after_r2scan": {"lattice_angstrom": [[12.271, 0.0, 0.0], [-6.135, 10.627, 0.0], [0.0, 0.0, 25.744]], "sites_fractional": [["Mo", 0.1419, 0.5972, 0.0347], ["Te", 0.8068, 0.2643, 0.966], ["Te", 0.8084, 0.2635, 0.1052], ["Mo", 0.3066, 0.9316, 0.0361], ["Te", 0.9731, 0.5981, 0.9663], ["Te", 0.976, 0.5968, 0.1056], ["Mo", 0.1391, 0.095, 0.0361], ["Te", 0.8077, 0.7641, 0.9687], ["Te", 0.8084, 0.7648, 0.1069], ["Mo", 0.3068, 0.4308, 0.0345], ["Te", 0.9729, 0.0956, 0.9659], ["Te", 0.9741, 0.0986, 0.1058], ["Mo", 0.4755, 0.7667, 0.0354], ["Te", 0.1406, 0.4306, 0.9642], ["Te", 0.1418, 0.4312, 0.1049], ["Mo", 0.4766, 0.2648, 0.0364], ["Te", 0.1399, 0.9298, 0.9658], ["Te", 0.1415, 0.9315, 0.1068], ["Mo", 0.6423, 0.5954, 0.0375], ["Te", 0.3076, 0.2606, 0.9671], ["Te", 0.3073, 0.2647, 0.105], ["Mo", 0.8057, 0.9313, 0.0368], ["Te", 0.4795, 0.5997, 0.9672], ["Te", 0.4728, 0.5971, 0.105], ["Mo", 0.6407, 0.0958, 0.0358], ["Te", 0.3085, 0.767, 0.9656], ["Te", 0.3071, 0.764, 0.1051], ["Mo", 0.8067, 0.4307, 0.0362], ["Te", 0.4743, 0.0974, 0.9661], ["Te", 0.4748, 0.097, 0.106], ["Mo", 0.976, 0.7652, 0.037], ["Te", 0.6413, 0.4306, 0.9661], ["Te", 0.6417, 0.4294, 0.1073], ["Mo", 0.9756, 0.2649, 0.035], ["Te", 0.6418, 0.9314, 0.9652], ["Te", 0.6395, 0.9305, 0.1066], ["O", 0.7774, 0.9031, 0.3697], ["O", 0.1434, 0.5396, 0.5173], ["Al", 0.1519, 0.9882, 0.4416], ["O", 0.8928, 0.7891, 0.8409], ["Hf", 0.5798, 0.1048, 0.7314], ["O", 0.2763, 0.4599, 0.6688], ["O", 0.5333, 0.2141, 0.5955], ["O", 0.7013, 0.1172, 0.3554], ["O", 0.9414, 0.1695, 0.3851], ["O", 0.0137, 0.43, 0.3802], ["O", 0.3491, 0.4111, 0.8505], ["Al", 0.594, 0.7561, 0.5624], ["O", 0.1527, 0.1505, 0.8322], ["O", 0.0895, 0.0452, 0.4901], ["O", 0.2114, 0.3215, 0.4794], ["Hf", 0.528, 0.818, 0.7439], ["Hf", 0.1344, 0.6023, 0.6946], ["O", 0.7043, 0.772, 0.6084], ["Hf", 0.9714, 0.6787, 0.795], ["O", 0.9457, 0.3506, 0.5659], ["Hf", 0.2373, 0.1393, 0.6928], ["O", 0.311, 0.1067, 0.4524], ["O", 0.4488, 0.4111, 0.4314], ["O", 0.2784, 0.6633, 0.3511], ["Al", 0.0281, 0.1141, 0.7911], ["O", 0.9494, 0.5549, 0.4689], ["O", 0.0684, 0.6207, 0.8352], ["Al", 0.1219, 0.5861, 0.3729], ["O", 0.5244, 0.2002, 0.3909], ["Al", 0.611, 0.2312, 0.5334], ["Al", 0.4398, 0.0824, 0.4366], ["O", 0.5097, 0.4882, 0.7765], ["O", 0.0526, 0.9794, 0.3913], ["O", 0.5185, 0.0754, 0.4971], ["O", 0.7409, 0.3931, 0.5319], ["Al", 0.0821, 0.8284, 0.6361], ["Hf", 0.8675, 0.5743, 0.4055], ["Hf", 0.4431, 0.6979, 0.3093], ["O", 0.4207, 0.7893, 0.6828], ["Hf", 0.2747, 0.9039, 0.7371], ["O", 0.0677, 0.1139, 0.7237], ["O", 0.788, 0.506, 0.7978], ["O", 0.8693, 0.9967, 0.7946], ["O", 0.3423, 0.6305, 0.864], ["O", 0.5898, 0.2777, 0.7213], ["Hf", 0.3258, 0.3712, 0.609], ["O", 0.8928, 0.1198, 0.589], ["O", 0.2068, 0.6303, 0.6195], ["Hf", 0.0747, 0.1724, 0.5439], ["Al", 0.7901, 0.8312, 0.7994], ["O", 0.173, 0.7873, 0.6758], ["O", 0.6248, 0.7825, 0.81], ["Hf", 0.7886, 0.4078, 0.7318], ["Hf", 0.3559, 0.7723, 0.421], ["O", 0.9927, 0.2357, 0.7772], ["O", 0.5831, 0.7026, 0.7062], ["O", 0.6482, 0.5919, 0.8499], ["Hf", 0.1043, 0.3168, 0.7075], ["O", 0.1687, 0.6779, 0.4303], ["Al", 0.6726, 0.9632, 0.3798], ["O", 0.0393, 0.4136, 0.6576], ["Hf", 0.9579, 0.0416, 0.6516], ["Hf", 0.8313, 0.2425, 0.6258], ["O", 0.7846, 0.7124, 0.7579], ["Al", 0.8944, 0.4225, 0.5168], ["O", 0.1213, 0.9771, 0.6602], ["O", 0.7234, 0.0192, 0.4428], ["O", 0.997, 0.9922, 0.5805], ["O", 0.9172, 0.7157, 0.6422], ["O", 0.6153, 0.9067, 0.5335], ["Hf", 0.5799, 0.3648, 0.6537], ["O", 0.6143, 0.6515, 0.5195], ["O", 0.1947, 0.4012, 0.5669], ["O", 0.0877, 0.8343, 0.4692], ["O", 0.0123, 0.6322, 0.3478], ["O", 0.7065, 0.1696, 0.563], ["O", 0.62, 0.7497, 0.2901], ["Hf", 0.4285, 0.5236, 0.7138], ["O", 0.5001, 0.4839, 0.6512], ["Al", 0.4536, 0.554, 0.4172], ["O", 0.3821, 0.2582, 0.6504], ["O", 0.5395, 0.306, 0.489], ["O", 0.7195, 0.5568, 0.4553], ["Al", 0.8704, 0.6068, 0.59], ["O", 0.2539, 0.2094, 0.5583], ["Hf", 0.1212, 0.6963, 0.5067], ["Hf", 0.983, 0.8663, 0.527], ["Hf", 0.2126, 0.6003, 0.8112], ["O", 0.6941, 0.5111, 0.7076], ["O", 0.702, 0.5141, 0.6041], ["Hf", 0.7761, 0.0907, 0.5134], ["O", 0.8438, 0.6809, 0.5356], ["Hf", 0.3466, 0.2742, 0.4906], ["O", 0.6128, 0.6863, 0.4204], ["Al", 0.0996, 0.479, 0.5868], ["O", 0.8489, 0.892, 0.6893], ["O", 0.4045, 0.0382, 0.6835], ["O", 0.7849, 0.3709, 0.6551], ["Al", 0.6787, 0.5539, 0.7781], ["Hf", 0.7443, 0.7127, 0.6714], ["O", 0.2964, 0.098, 0.7579], ["O", 0.4474, 0.9435, 0.7684], ["Hf", 0.3238, 0.2493, 0.8064], ["O", 0.241, 0.7227, 0.7566], ["Al", 0.7231, 0.7081, 0.469], ["O", 0.4569, 0.5699, 0.3494], ["O", 0.2804, 0.3181, 0.7396], ["O", 0.769, 0.3914, 0.3966], ["O", 0.675, 0.9996, 0.7438], ["O", 0.3614, 0.6615, 0.2413], ["O", 0.5169, 0.8371, 0.3696], ["Al", 0.8333, 0.1288, 0.7535], ["Al", 0.2376, 0.4735, 0.4994], ["O", 0.6392, 0.1079, 0.6589], ["O", 0.8492, 0.8597, 0.4738], ["O", 0.7681, 0.2377, 0.7562], ["O", 0.3354, 0.8032, 0.4999], ["O", 0.6728, 0.5251, 0.3557], ["O", 0.4268, 0.9195, 0.5931], ["Hf", 0.6857, 0.7004, 0.3489], ["O", 0.3508, 0.5841, 0.454], ["O", 0.9816, 0.5674, 0.5663], ["O", 0.4391, 0.689, 0.5811], ["Hf", 0.4826, 0.605, 0.836], ["O", 0.3739, 0.9351, 0.4092], ["Al", 0.476, 0.9228, 0.5283], ["Hf", 0.8641, 0.2722, 0.3981], ["O", 0.8681, 0.7382, 0.3761], ["Hf", 0.6386, 0.4934, 0.5296], ["O", 0.4621, 0.2437, 0.8429], ["Al", 0.371, 0.7544, 0.6186], ["O", 0.4509, 0.4159, 0.5472], ["O", 0.1078, 0.8407, 0.7731], ["O", 0.102, 0.8183, 0.5679], ["O", 0.1395, 0.2227, 0.6409], ["O", 0.1445, 0.4791, 0.7509], ["O", 0.9705, 0.5711, 0.7286], ["Hf", 0.5929, 0.3774, 0.4062], ["O", 0.8412, 0.2764, 0.4745], ["Hf", 0.9243, 0.0192, 0.4199], ["O", 0.8993, 0.167, 0.6863], ["O", 0.396, 0.6289, 0.7707], ["O", 0.9439, 0.1256, 0.489], ["Al", 0.4944, 0.0664, 0.6262], ["H", 0.941, 0.8254, 0.38], ["H", 0.629, 0.13, 0.3544], ["H", 0.0393, 0.7126, 0.3319], ["H", 0.3827, 0.6438, 0.2078], ["H", 0.5431, 0.3054, 0.8559], ["H", 0.287, 0.3962, 0.8768], ["H", 0.7181, 0.6384, 0.8731], ["H", 0.9545, 0.8532, 0.8634]]}, "definitions": "The barrier for holes is the channel's valence edge less the insulator's, and that for electrons is the insulator's conduction edge less the channel's. By our own rule, the glass's valence edge passes over one filled level for every 20 anions, which in oxides usually puts it 0.2 to 0.7 eV under the highest, and with nitrogen can put it further. Its conduction edge passes over up to as many empty levels that are spread over fewer than ten atoms.", "run_times": ["r²SCAN and HSE06 on the channel in our DFT code, 2 runs (3 to 12 atoms): 17 to 235 s each on 16 vCPUs (AMD EPYC, Intel Xeon).", "melt, quench and vibrations of the glass with PET-MAD, 6 runs (112 atoms): 1,629 to 2,533 s each on 4 vCPUs (AMD EPYC).", "r²SCAN relaxation of the glass in our DFT code, 6 runs (112 atoms): 223 to 724 s each on 16 vCPUs (AMD EPYC, Intel Xeon).", "levels of the glass in our DFT code, once with HSE06 and twice with dielectric-dependent PBE0, 6 runs (112 atoms): 414 to 774 s each on 16 vCPUs (AMD EPYC, Intel Xeon).", "melt and quench of the film with PET-MAD, 16 runs (152 atoms): 2,379 to 5,106 s each on 4 vCPUs (AMD EPYC).", "relaxation of the sheet on the film with PET-MAD and D3, 16 runs (188 atoms): 574 to 881 s each on 4 vCPUs (AMD EPYC).", "r²SCAN+rVV10 relaxation of the stack in our DFT code, 16 runs (188 atoms): 121 to 443 s each on 16 vCPUs (AMD EPYC, Intel Xeon)."]}